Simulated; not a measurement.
{"title": "On MnCl₂(10-14), one Mn atom takes 1 OCH₃ in exchange for the surface's halide", "sort": "ligand exchange", "process": "A model of a step in thermal atomic layer etching. Materials and reagents are varied systematically, so this pair needn't be a known or workable etch.", "surface": "MnCl₂(10-14). The reacting atom is one of the top Mn atoms, chosen for its low coordination. It starts with 5 Cl as neighbours, of which no Cl is terminal.", "notation": "Each energy is that of its equation's right side less the left, so it's negative where energy is released. What isn't in square brackets is a gas.", "series": [{"series": "On chlorides, heavier halides and chlorinated surfaces, a metal atom takes 1 OCH₃ in exchange for the surface's halide", "what_changes": "the surface", "here": "MnCl₂(10-14)"}, {"series": "On the (10-14) face of a dichloride of the CdCl₂ type, a metal atom takes 1 OCH₃ in exchange for the surface's halide", "what_changes": "the compound", "here": "MnCl₂"}, {"series": "On MnCl₂(10-14), one Mn atom takes 1 of an anionic ligand in exchange for the surface's halide", "what_changes": "the ligand", "here": "OCH₃"}, {"series": "On MnCl₂(10-14), one Mn atom takes one OCH₃ after another", "what_changes": "their number", "here": 1}], "method": {"slab": "The slab was cut from the crystal, at r²SCAN+rVV10's lattice, as a stoichiometric and nonpolar one whose ending the learned potential PET-MAD chose. Both its sides were relaxed in r²SCAN+rVV10 before its lowest atoms were held. Its ions start in high spin, all parallel. The searches for lower electronic states keep that order, and no Hubbard U is used. For this record DFT relaxed all but the 18 held atoms of the slab's 72 (Mn₂₄Cl₄₈), in a periodic cell of 13.15 by 13.15 Å at 66° (1.58 nm²) that is 27.5 Å high.", "dft": "Plane-wave PAW DFT in our DFT code, with a cutoff of 570 eV (around which the plane waves fade out), the Γ point alone, Gaussian smearing of 0.02 eV and a dipole correction. Each gas is one molecule in a box, at the same cutoff. Structures were converged on r²SCAN+rVV10's own forces, to 0.03 eV/Å unless a doubt says otherwise, by our optimiser, in which a learned potential only chooses the next point. Each energy is then a single point with a search for lower electronic states, magnetic ones included. The values in HSE06-D3(BJ), rev-vdW-DF2, RPBE and ωB97M-V are such single points on r²SCAN+rVV10's structures, and not those methods' own minima or saddles. RPBE has no dispersion term, so can put a state that dispersion binds, as it does a large adsorbed molecule, far too high.", "search": "Each changed surface was searched with the potential PET-MAD-S 1.6, learned from r²SCAN without spin, with D3(BJ) added, in 144 to 480 relaxations from random starts, short hot dynamics, ligands placed anew and hops of anions. That potential was shown Mg in place of Mn. The lowest forms were then annealed and ranked again by a second learned potential, for further starts. Only forms in which every ligand is whole and bonded to the reacting atom, and no other metal atom has moved by over 1.6 Å, were counted. Those counts include a deeper search, from new starts and with more moves of anions, for the surface without its Mn atom and 2 Cl. The vacancy was also searched without the limit on moves, which gained 0.1 eV at most. Molecules' shapes and spins were searched with the learned potential OrbMol-v2. DFT relaxed the lowest one or few of each, and its own lowest is given. A lower form may exist.", "crystal": "The bulk crystal is MnCl₂ in the space group R-3m, relaxed in r²SCAN+rVV10, with a 7×7×7 mesh of k-points. It starts as a ferromagnet, and its largest moment in μB ends at 4.6 in HSE06-D3(BJ), 4.6 in RPBE, 4.5 in rev-vdW-DF2, 4.6 in r²SCAN+rVV10 and 4.6 in ωB97M-V."}, "known_errors": ["This sort missed our check against the temperatures at which chlorosilanes and TiCl₄ begin to etch fluoride powders, which tests only an order. Over 17 cases, the energy of an atom's whole removal from one flat face in r²SCAN+rVV10 put 28 of 38 like pairs (74%) in the measured order, where the mark was 75% and chance gives 50%. Those cases rest on seven slabs, and no other ligand or sort of surface was tested.", "A search with twice the effort and another seed led DFT to a form of one of the changed surfaces over 0.1 eV lower in 11 of 46 repeated cases (by up to 1.33 eV). Those repeats were made without any deeper search. On halides, slabs with 1.5 to 2.1 times the atoms changed 12 cases' energies by 0.076 eV on average (2.1% of their mean size), and by at most 0.22. VASP, on the same structures and where it found the same total moments, changed 26 cases' energies by 0.035 eV on average (1.3% of their mean size), and by at most 0.18. A finer k-mesh changed 24 cases' energies by 0.007 eV on average (0.2% of their mean size), and by at most 0.08.", "With two or more ligands on the atom, one search alone can miss a far lower form. ", "Molecules and crystals passed our check of the changes between like cases, against measured or tabulated enthalpies, which include the vibrations that these energies lack. r²SCAN+rVV10's mean errors, with their shares of the enthalpies' mean size, were 0.17 eV (5%) for 19 sublimations of halides, 0.10 eV (9%) for 13 gaseous dimers and adducts, 0.31 eV (33%) for 9 gas reactions that each exchange two to four F for Cl (half of it from InF₃ alone) and 0.33 eV (35%) for 4 reactions that form gaseous acetylacetonates. In the first two groups its values mostly lie above the enthalpies. On r²SCAN+rVV10's structures the four shares were 4, 8, 50 and 52% in HSE06-D3(BJ); 11, 10, 39 and 46% in rev-vdW-DF2; 43, 42, 41 and 53% in RPBE; 4, 5, 35 and 24% in ωB97M-V.", "Energies are electronic ones, extrapolated to no smearing, with no zero-point, thermal or entropy terms and no spin–orbit coupling. They hold for this slab and coverage, and the slab's size wasn't varied for this case.", "These are differences between minima. No barrier was calculated, nor any decomposition of the ligands, and each gas is the one written molecule, though some would condense or form larger ones."], "values": [{"quantity": "energy to take up the last ligand from its acid", "definition": "[the starting surface] + CH₃OH → [the surface with 1 OCH₃ on its Mn atom and 1 Cl fewer] + HCl", "eV": {"r²SCAN+rVV10": 0.45, "HSE06-D3(BJ)": 0.58, "rev-vdW-DF2": 0.42, "RPBE": 0.61, "ωB97M-V": 0.46}, "agreement": "The 4 methods with dispersion agree on the sign, and span 0.16 eV, or 36% of r²SCAN+rVV10's value. RPBE, without dispersion, has the same sign as r²SCAN+rVV10."}, {"quantity": "energy for the atom to leave with its ligands", "definition": "[the surface with 1 OCH₃ on its Mn atom and 1 Cl fewer] → [the surface without its Mn atom and 2 Cl] + MnCl(OCH₃)", "eV": {"r²SCAN+rVV10": 3.2, "HSE06-D3(BJ)": 3.35, "rev-vdW-DF2": 2.59, "RPBE": 1.25, "ωB97M-V": 3.53}, "agreement": "The 4 methods with dispersion agree on the sign, and span 0.94 eV, or 29% of r²SCAN+rVV10's value. RPBE, without dispersion, has the same sign as r²SCAN+rVV10."}, {"quantity": "energy for the atom to leave as its plain halide", "definition": "[the starting surface] → [the surface without its Mn atom and 2 Cl] + MnCl₂", "eV": {"r²SCAN+rVV10": 2.81, "HSE06-D3(BJ)": 3.01, "rev-vdW-DF2": 2.31, "RPBE": 1.07, "ωB97M-V": 3.09}, "agreement": "The 4 methods with dispersion agree on the sign, and span 0.78 eV, or 28% of r²SCAN+rVV10's value. RPBE, without dispersion, has the same sign as r²SCAN+rVV10."}, {"quantity": "energy of the whole removal from this site", "definition": "[the starting surface] + CH₃OH → [the surface without its Mn atom and 2 Cl] + MnCl(OCH₃) + HCl", "eV": {"r²SCAN+rVV10": 3.65, "HSE06-D3(BJ)": 3.92, "rev-vdW-DF2": 3.01, "RPBE": 1.86, "ωB97M-V": 3.99}, "agreement": "The 4 methods with dispersion agree on the sign, and span 0.98 eV, or 27% of r²SCAN+rVV10's value. RPBE, without dispersion, has the same sign as r²SCAN+rVV10."}, {"quantity": "energy of the whole removal from the bulk crystal", "definition": "[one Mn atom's share of the bulk crystal] + CH₃OH → MnCl(OCH₃) + HCl", "eV": {"r²SCAN+rVV10": 3.13, "HSE06-D3(BJ)": 3.32, "rev-vdW-DF2": 2.6, "RPBE": 1.65, "ωB97M-V": 3.37}, "agreement": "The 4 methods with dispersion agree on the sign, and span 0.77 eV, or 25% of r²SCAN+rVV10's value. RPBE, without dispersion, has the same sign as r²SCAN+rVV10."}], "states": {"about": "All of these are r²SCAN+rVV10's, unless a key names another method. An atom's number is its place in the cell, and a bonded neighbour is any atom within about 1.3 times the sum of the covalent radii. Atoms' moments are Hirshfeld's. A slab's gap and edges are those of the whole thin slab at its k-points, surface states and underside included, so they aren't the material's own. Where a molecule has no bound empty level, its LUMO is a state of its box. The dipole is the whole cell's, and is positive where its positive end is on top. Numbers differ from state to state. Positions are those of the reacting atom, its ligands and their bonded neighbours, or of the atoms around a vacancy, with the vacuum along +z.", "each": [{"state": "the starting surface", "formula": "Mn₂₄Cl₄₈", "bonded_neighbours_Å": {"Mn10": "Cl62 2.41, Cl61 2.41, Cl28 2.46, Cl59 2.59, Cl60 2.59"}, "bonds_that_tie_it_to_the_surface_Å": {"Mn10": [2.41, 2.41, 2.46, 2.59, 2.59]}, "bader_charges_e": {"Mn10": 1.41}, "moments_muB": {"cell": 120.0, "Mn10": 4.63, "sizes on the other Mn": "4.61 to 4.63"}, "gap_eV": {"r²SCAN+rVV10": 2.5, "HSE06-D3(BJ)": 4.2}, "band_edges_from_the_vacuum_eV": {"r²SCAN+rVV10": {"highest_filled": -6.2, "lowest_empty": -3.71}, "HSE06-D3(BJ)": {"highest_filled": -7.09, "lowest_empty": -2.89}}, "dipole_e_Å": 0.0, "positions_Å": "Mn10 12.88 0.41 13.81; Cl28 13.06 0.14 11.37; Cl59 15.41 -0.12 13.95; Cl60 12.34 -2.12 13.95; Cl61 13.61 2.65 14.31; Cl62 10.54 0.65 14.31"}, {"state": "the surface with 1 OCH₃ on its Mn atom and 1 Cl fewer", "formula": "Mn₂₄CH₃OCl₄₇", "other_starts_relaxed_by_dft_lie_higher_by_eV": [0.02, 0.03, 0.06], "bonded_neighbours_Å": {"Mn10": "O72 2.22, Cl60 2.41, Cl28 2.46, Cl61 2.46, Cl59 2.59"}, "bonds_that_tie_it_to_the_surface_Å": {"Mn10": [2.41, 2.46, 2.46, 2.59]}, "ligands'_bonds_to_metal_atoms_Å": ["OCH₃: O72–Mn10 2.22, O72–Mn22 2.22, O72–Mn23 2.11"], "rise_from_its_starting_place_Å": -0.07, "bader_charges_e": {"Mn10": 1.43, "O72": -1.27, "sum over the ligands": -0.73}, "moments_muB": {"cell": 120.0, "Mn10": 4.63, "O72": 0.17, "sizes on the other Mn": "4.60 to 4.64"}, "gap_eV": {"r²SCAN+rVV10": 2.37, "HSE06-D3(BJ)": 4.14}, "band_edges_from_the_vacuum_eV": {"r²SCAN+rVV10": {"highest_filled": -5.97, "lowest_empty": -3.59}, "HSE06-D3(BJ)": {"highest_filled": -6.92, "lowest_empty": -2.78}}, "dipole_e_Å": 0.09, "positions_Å": "Mn10 13.02 0.41 13.73; Mn22 15.89 2.30 13.73; Mn23 15.50 -0.25 11.46; Cl28 13.00 0.16 11.29; Cl59 12.45 -2.11 13.93; Cl60 13.66 2.57 14.58; Cl61 10.62 0.63 14.25; O72 15.21 0.20 13.50; C73 15.80 -0.70 14.47; H74 16.88 -0.74 14.34; H75 15.58 -0.34 15.48; H76 15.39 -1.70 14.35"}, {"state": "CH₃OH", "formula": "CH₄O", "bonded_neighbours_Å": {"H1": "O2 0.96"}, "bader_charges_e": {"H1": 0.56, "O2": -1.11}}, {"state": "HCl", "formula": "HCl", "bonded_neighbours_Å": {"H1": "Cl2 1.28"}, "bader_charges_e": {"H1": 0.29, "Cl2": -0.29}}, {"state": "the surface without its Mn atom and 2 Cl", "formula": "Mn₂₃Cl₄₆", "bonded_neighbours_Å": {"Cl27": "Mn22 2.41, Mn23 2.41", "Cl58": "Mn21 2.30, Mn22 2.53", "Cl59": "Mn14 2.30, Mn23 2.53", "Mn22": "Cl27 2.41, Cl58 2.53, Cl52 2.53, Cl57 2.61, Cl48 2.61, Cl46 2.66", "Mn23": "Cl27 2.41, Cl59 2.53, Cl52 2.53, Cl44 2.61, Cl55 2.61, Cl50 2.66", "Mn21": "Cl58 2.30, Cl63 2.35, Cl57 2.43, Cl56 2.44", "Mn14": "Cl59 2.30, Cl60 2.35, Cl44 2.43, Cl45 2.44"}, "moments_muB": {"cell": 115.0, "sizes on the other Mn": "4.60 to 4.63"}, "gap_eV": {"r²SCAN+rVV10": 2.47, "HSE06-D3(BJ)": 4.17}, "dipole_e_Å": 0.17, "positions_Å": "Mn14 9.83 -2.12 13.86; Mn21 16.43 2.19 13.86; Mn22 15.44 -0.28 11.58; Mn23 12.49 -2.21 11.58; Cl27 13.07 0.13 11.41; Cl58 15.49 0.10 14.08; Cl59 12.12 -2.10 14.08"}, {"state": "MnCl(OCH₃)", "formula": "MnCH₃OCl", "bonded_neighbours_Å": {"Mn1": "O3 1.79, Cl2 2.18"}, "bader_charges_e": {"Mn1": 1.32, "Cl2": -0.69, "O3": -1.23}, "moments_muB": {"molecule": 5.0, "Mn1": 4.69, "O3": 0.16, "Cl2": 0.11}, "homo_lumo_gap_eV": {"r²SCAN+rVV10": 3.12, "HSE06-D3(BJ)": 4.21}, "positions_Å": "Mn1 7.51 9.06 9.84; Cl2 7.28 10.05 11.76; O3 7.65 8.41 8.18; C4 7.93 7.31 7.36; H5 8.00 7.64 6.32; H6 8.88 6.84 7.63; H7 7.14 6.55 7.43"}, {"state": "MnCl₂", "formula": "MnCl₂", "bonded_neighbours_Å": {"Mn1": "Cl2 2.16, Cl3 2.16"}, "bader_charges_e": {"Mn1": 1.31, "Cl3": -0.66}, "moments_muB": {"molecule": 5.0, "Mn1": 4.75, "Cl2": 0.13, "Cl3": 0.13}}]}, "run_times": ["r²SCAN+rVV10 relaxation in our DFT code, with the learned potential PET-MAD choosing the steps, 7 runs (69 to 76 atoms): 179 to 653 s each on 16 vCPUs (AMD EPYC, Intel Xeon).", "r²SCAN+rVV10 single point in our DFT code, with a search for lower electronic states, 7 runs (69 to 76 atoms): 123 to 321 s each on 16 vCPUs (AMD EPYC, Intel Xeon).", "search for low forms with the learned potential PET-MAD and D3(BJ), 5 runs (69 to 76 atoms): 584 to 1,474 s each on 16 vCPUs (AMD EPYC, Intel Xeon).", "search for low forms with the learned potential PET-MAD and D3(BJ) (72 atoms): 858 s on 32 vCPUs (AMD EPYC).", "rev-vdW-DF2 single point in our DFT code, with a search for lower electronic states, 4 runs (69 to 76 atoms): 45 to 235 s each on 16 vCPUs (AMD EPYC, Intel Xeon).", "RPBE single point in our DFT code, with a search for lower electronic states, 4 runs (69 to 76 atoms): 33 to 54 s each on 16 vCPUs (AMD EPYC).", "HSE06-D3(BJ) single point in our DFT code, with a search for lower electronic states, 3 runs (69 to 72 atoms): 20 to 24 s each on one H200.", "ωB97M-V single point in our DFT code, with a search for lower electronic states, 2 runs (69 to 72 atoms): 53 to 66 s each on one H200.", "anneals by molecular dynamics, and relaxations with a learned potential, and not DFT, 3 runs (69 to 76 atoms): 47 to 120 s each on one shared H100.", "HSE06-D3(BJ) single point in our DFT code, with a search for lower electronic states (76 atoms): 471 s on 16 vCPUs (AMD EPYC).", "a run of our DFT code that needed more memory (76 atoms): 1,854 s on 16 vCPUs (Intel Xeon).", "ωB97M-V single point in our DFT code, with a search for lower electronic states (76 atoms): 1,122 s on 32 vCPUs (AMD EPYC).", "search for a molecule's low forms with the learned potential OrbMol-v2, 4 runs (2 to 7 atoms): 9 to 33 s each on 8 vCPUs (AMD EPYC, Intel Xeon).", "r²SCAN+rVV10 relaxation of a molecule in our DFT code, with the learned potential OrbMol-v2 choosing the steps, 4 runs (2 to 7 atoms): 13 to 207 s each on 16 vCPUs (AMD EPYC).", "r²SCAN+rVV10 single point of a molecule in our DFT code, with a search for lower electronic states, 3 runs (2 to 6 atoms): 37 to 61 s each on 8 vCPUs (AMD EPYC).", "rev-vdW-DF2 single point of a molecule in our DFT code, with a search for lower electronic states, 3 runs (2 to 6 atoms): 20 to 35 s each on 8 vCPUs (AMD EPYC).", "RPBE single point of a molecule in our DFT code, with a search for lower electronic states, 3 runs (2 to 6 atoms): 9 to 20 s each on 8 vCPUs (AMD EPYC).", "HSE06-D3(BJ) single point of a molecule in our DFT code, with a search for lower electronic states, 2 runs (2 to 6 atoms): 17 to 24 s each on 8 vCPUs (AMD EPYC).", "ωB97M-V single point of a molecule in our DFT code, with a search for lower electronic states, 2 runs (2 to 6 atoms): 60 to 80 s each on 8 vCPUs (AMD EPYC).", "ωB97M-V single point in our DFT code, with a search for lower electronic states (69 atoms): 72 s on one H100.", "r²SCAN+rVV10 single point of a molecule in our DFT code, with a search for lower electronic states (7 atoms): 75 s on 16 vCPUs (AMD EPYC).", "rev-vdW-DF2 single point of a molecule in our DFT code, with a search for lower electronic states (7 atoms): 46 s on 16 vCPUs (Intel Xeon).", "RPBE single point of a molecule in our DFT code, with a search for lower electronic states (7 atoms): 36 s on 16 vCPUs (AMD EPYC 9755).", "HSE06-D3(BJ) single point of a molecule in our DFT code, with a search for lower electronic states (7 atoms): 187 s on 16 vCPUs (Intel Xeon).", "ωB97M-V single point of a molecule in our DFT code, with a search for lower electronic states (7 atoms): 147 s on 16 vCPUs (AMD EPYC).", "HSE06-D3(BJ) single point of a molecule in our DFT code, with a search for lower electronic states (3 atoms): 15 s on one H200.", "ωB97M-V single point of a molecule in our DFT code, with a search for lower electronic states (3 atoms): 23 s on one H200.", "r²SCAN+rVV10 single point of the bulk crystal in our DFT code, with a search for lower electronic states (3 atoms): 7 s on 16 vCPUs (AMD EPYC).", "rev-vdW-DF2 single point of the bulk crystal in our DFT code, with a search for lower electronic states (3 atoms): 6 s on 16 vCPUs (AMD EPYC).", "RPBE single point of the bulk crystal in our DFT code, with a search for lower electronic states (3 atoms): 6 s on 16 vCPUs (AMD EPYC).", "HSE06-D3(BJ) single point of the bulk crystal in our DFT code, with a search for lower electronic states (3 atoms): 14 s on one H100.", "ωB97M-V single point of the bulk crystal in our DFT code, with a search for lower electronic states (3 atoms): 23 s on one H200."]}